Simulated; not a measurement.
{"formula": "Zn3BeS4", "space_group": "R3m", "property": "effective masses", "method": {"name": "r²SCAN without spin–orbit coupling or phonons, as the bare bands' conductivity masses, averaged over each edge's carriers at 300 K", "program": "Our DFT code and BoltzTraP2 26.3.1", "known_error": "In our tests against HSE06 with spin–orbit coupling, r²SCAN's mean masses were 8% off for the electrons of 12 semiconductors and 13% off for the holes of nine, which were mostly too light."}, "notes": ["A carrier's mass is the harmonic mean over directions.", "The distance to the next band is the least at one k-point, among the states within 0.1 eV of the edge.", "Spin–orbit coupling splits a degenerate valence top, and can make the holes' density-of-states mass lighter.", "The remaining notes are on the crystal's structure and ground state.", "The gap in r²SCAN is typically 20 to 30% too narrow, by our tests."], "values": {"electron_mass_mₑ": 0.24, "electron_masses_by_direction_mₑ": {"in the ab plane": 0.24, "along c": 0.24}, "electron_density_of_states_mass_mₑ": 0.23, "effective_density_of_conduction_states_at_300_K_per_cm3": 2.8e+18, "conduction_bottom_at": "Γ", "distance_to_the_next_conduction_band_eV": 0.94, "hole_mass_mₑ": 0.79, "hole_masses_by_direction_mₑ": {"in the ab plane": 0.58, "along c": 2.8}, "hole_density_of_states_mass_mₑ": 1.7, "effective_density_of_valence_states_at_300_K_per_cm3": 5.6e+19, "valence_top_at": "Γ", "distance_to_the_next_valence_band_eV": 0.0}, "structure": {"cell": {"a": 3.722, "c": 36.596}, "sites": [["Zn", "3a", 0, 0, 0], ["Zn", "3a", 0, 0, 0.247], ["Zn", "3a", 0, 0, 0.494], ["Be", "3a", 0, 0, 0.7466], ["S", "3a", 0, 0, 0.1837], ["S", "3a", 0, 0, 0.4303], ["S", "3a", 0, 0, 0.6895], ["S", "3a", 0, 0, 0.9367]], "relaxed_in": "r²SCAN", "starting_structure": "a calculated one from the Materials Project"}, "ground_state": {"method": "r²SCAN", "program": "our DFT code", "energy_above_hull_meV_per_atom": 37, "magnetic_order": "none"}, "repeats": [{"of": "a calculation of effective masses", "report": ["Carrier masses, on the structure that our DFT code relaxed, by BoltzTraP2 on VASP's bands in r²SCAN without spin–orbit coupling, whose gap is 3.17 eV. They are averaged over the carriers in all of a band edge's valleys at 300 K, with one relaxation time.", "Electrons, whose edge lies at Γ: 0.24 mₑ in the ab plane and 0.24 along c, with a harmonic mean of 0.24. Their density-of-states mass, with all bands and valleys, is 0.23 mₑ. At the edge's own wavevector, the next band lies 1.06 eV higher. Among the states within 0.1 eV of the edge, that vertical distance falls to about 0.95 eV.", "Holes, whose edge lies at Γ: 0.58 mₑ in the ab plane and 2.80 along c, with a harmonic mean of 0.79. Their density-of-states mass, with all bands and valleys, is 1.72 mₑ. Two bands meet at the edge.", "Each run chooses its own uniform k-mesh, which here has 432 points, so part of any difference from another run may be the mesh's."], "run_times": {"this_calculation": ["BoltzTraP2, band interpolation and Boltzmann transport (8 atoms, 6 bands, 554 irreducible k-points): 28 s on 4 vCPUs (AMD EPYC)."]}}], "notes_on_the_results": {"notes": ["Two bands meet at the valence top."]}, "run_times": {"this_property": ["Our DFT code, r²SCAN single point with band energies, 3 runs (8 atoms, 100 k-points): from 7 s (bands at 49 k-points) to 18 s (bands at 168 k-points) on 4 vCPUs (AMD EPYC), summing to 41 s.", "Our DFT code, r²SCAN single point with band energies, 3 runs (8 atoms, 100 k-points): from 7 s to 13 s (both of those: bands at 320 k-points) on 16 vCPUs (AMD EPYC), summing to 28 s.", "BoltzTraP2, band interpolation and Boltzmann transport (8 atoms, 6 bands, 572 irreducible k-points): 17 s on 4 vCPUs (AMD EPYC).", "Together these used 11 vCPU-minutes."]}}